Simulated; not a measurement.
{"formula": "VHO", "space_group": "F-43m", "property": "magnetic ground state among collinear orders", "method": {"name": "r²SCAN", "program": "dft", "known_error": "On insulators without a U in our tests, it told rightly whether a magnet has a net moment or is an antiferromagnet in 124 of 135, missed measured ordered moments by 0.4 μB on average, and gave an order to 9 of 22 that really have none. Its competing phases and elements may have used any of our builds. Put on one zero, their energies agreed within 0.13 meV per atom in nine of ten, but about one magnetic run in fifty ended in another state."}, "notes": ["The moments are spins alone, and a site's is that within a sphere whose radius is about 0.4 of its atom's shortest bond."], "caution": "Some of these results are doubtful; see the notes after them.", "structure": {"cell": {"a": 4.623}, "sites": [["V", "4a", 0, 0, 0], ["O", "4c", 0.25, 0.25, 0.25], ["H", "4d", 0.75, 0.75, 0.75]], "relaxed_in": "r²SCAN", "starting_structure": "a calculated one from the Alexandria database"}, "values": {"magnetic_order": "ferromagnetic", "kind_of_order_is_decided_in_this_method": true, "net_moment_μB_per_formula_unit": 2.0, "magnetisation_T": 0.94, "site_moments_μB": {"V": 1.56}, "list_of_orders": [{"order": "parallel spins", "energy_meV_per_magnetic_atom": 0}, {"order": "spins opposed in 1/4 of the V–V pairs at 3.27 Å and half at 4.62 Å", "energy_meV_per_magnetic_atom": 23}, {"order": "spins opposed in half of the V–V pairs at 3.27 Å and all at 4.62 Å", "energy_meV_per_magnetic_atom": 47}, {"order": "spins opposed in 2/3 of the V–V pairs at 3.27 Å and 1/3 at 4.62 Å", "energy_meV_per_magnetic_atom": 61}]}, "ground_state": {"method": "r²SCAN", "program": "dft", "energy_above_hull_meV_per_atom": 57}, "notes_on_the_results": {"notes": ["By their coarse meshes of k-points, the list's energies can be several meV off.", "This is the lowest state found from six collinear starts. The list's distances and energies, per V, are from rougher runs with fewer k-points, on the structure relaxed from parallel spins. With the two compared states relaxed and with the full k-points, the best other state of short period (spins opposed in half of the pairs at 3.27 Å and all at 4.62 Å) lies 42 meV per V higher. An order that turns over less often, as with two layers up and two down, or unevenly, as with one spin in four, lies closer to parallel spins, at +22 meV per V with the full k-points, but isn't counted as the best other state. The list leaves out further states, from +65 up.", "Without a U, the gap in r²SCAN of a compound with moments on an open d shell can be several times too narrow."]}}